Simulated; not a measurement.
{"formula": "La2NiIrO6", "space_group": "P-1", "property": "magnetic ordering temperature, exchange couplings and magnons", "method": {"name": "r²SCAN linear response, with a classical Monte Carlo", "program": "The DFT code and UppASD 6.0.2"}, "notes": ["The spins are turned slightly, with all the electrons free to relax, and the energy is mapped on E = −Σ J e·e over pairs of unit vectors, so a positive J favours parallel spins.", "The magnons are from linear spin-wave theory without anisotropy.", "The response leaves out the U with which the crystal was relaxed.", "The Curie–Weiss temperature is much rougher than an ordering temperature, and can have the wrong sign where couplings compete.", "A coupling's neighbours are the number of such pairs that an atom of its first site has, on average.", "An element's sites are numbered as they come in the structure.", "The values leave out spin–orbit coupling.", "The remaining notes are on the crystal's structure and ground state.", "The magnetic orders were compared without spin–orbit coupling, which is strong on Ir, and can change which is lowest.", "r²SCAN+U can choose the wrong magnetic order, or give one to a crystal that really has none."], "caution": "The crystal's structure or ground state is in some doubt; see the notes after the results.", "structure": {"cell": {"a": 5.47, "b": 5.478, "c": 5.532, "alpha": 61.57, "beta": 62.68, "gamma": 62.8}, "sites": [["La", "2i", 0.252, 0.2523, 0.2444], ["Ni", "1a", 0, 0, 0], ["Ir", "1h", 0.5, 0.5, 0.5], ["O", "2i", 0.1743, 0.3328, 0.7679], ["O", "2i", 0.2476, 0.8353, 0.6638], ["O", "2i", 0.3276, 0.7272, 0.1787]], "relaxed_in": "r²SCAN+U (U = 2.4 eV on Ni)", "starting_structure": "a calculated one from the Alexandria database"}, "values": {"neel_temperature_K": 59, "mean_field_temperature_K": 95, "curie_weiss_temperature_K": 8.3, "model_keeps_the_order": true, "magnon_bandwidth_meV": 71, "fastest_magnon_speed_km_per_s": 8.0, "slowest_magnon_speed_km_per_s": 3.7, "mean_spins_with_what_they_induce_μB": {"Ni": 1.88, "Ir": 0.94}, "chief_couplings": [{"pair": "Ni–Ir", "distance_Å": 3.91, "neighbours": 2, "spins": "parallel", "J_meV": 5.81}, {"pair": "Ni–Ir", "distance_Å": 3.94, "neighbours": 2, "spins": "opposed", "J_meV": -5.51}, {"pair": "Ni–Ir", "distance_Å": 4.01, "neighbours": 2, "spins": "parallel", "J_meV": 2.7}, {"pair": "Ni–Ni", "distance_Å": 5.64, "neighbours": 2, "spins": "opposed", "J_meV": -0.67}, {"pair": "Ni–Ni", "distance_Å": 7.88, "neighbours": 2, "spins": "parallel", "J_meV": -2.0}, {"pair": "Ir–Ir", "distance_Å": 5.64, "neighbours": 2, "spins": "opposed", "J_meV": 1.03}]}, "ground_state": {"method": "r²SCAN+U", "program": "dft", "energy_above_hull_meV_per_atom": 11, "magnetic_order": "antiferromagnetic"}, "notes_on_the_results": {"notes": ["In this calculation it is an insulator, with a gap of 0.27 eV. That is judged on a k-mesh, between whose points so narrow a gap may close. The moment on O1 (0.11 μB) counts as induced, and not as a spin. Induced moments are by Hirshfeld's partitioning.", "All of one atom's couplings add up to: Ni +22.5, Ir +26.5 meV. In such a sum each counts as positive where it favours this order. The model fades them out between 7 and 14 Å, and each sum is of the faded ones, though the chief couplings are given whole. In the model, parallel spins lie 9.9 meV per spin above this order, with the structure held.", "In the model this order is stable against every small turn, so no spiral, canting or other order lies lower.", "The response is on a k-mesh of 108 points, with a smearing of 0.05 eV.", "Moments on 4d and 5d elements, here Ir, often shrink when they're turned far, which this model leaves out.", "With the same couplings, quantum spins that all had one S would have mean-field and Curie–Weiss temperatures (S + 1)/S times as large as these classical ones. But the model's moments differ in size, and if the real spins do too, no such factor holds.", "For Cr, Mn, Fe and Ni, r²SCAN's couplings are usually too strong (judging by Alaei et al., arXiv:2504.15764). Classical spins order too low, which partly hides that in the temperature.", "The remaining notes are on the crystal's structure and ground state.", "The gap with spin–orbit coupling isn't given, since it didn't pass our checks.", "The crystal's relaxation began in space group R-3 with 10 atoms in the primitive cell, and didn't keep that symmetry.", "The crystal lies 11 meV per atom above another structure of this formula, one from the Materials Project in space group P2_1/c.", "The crystal has moments on Ir, which has no U, and in our tests on such compounds so narrow a gap in r²SCAN+U was typically a seventh of HSE06's."]}, "run_times": {"this_property": ["r²SCAN single point (20 atoms, 64 k-points, spin-polarised, light settings): 18 s on 16 vCPUs (AMD EPYC).", "r²SCAN single point with exchange couplings (20 atoms, 108 k-points, spin-polarised): 6.9 min on 16 vCPUs (Intel Xeon).", "UppASD, classical Heisenberg Monte Carlo temperature scan with the model's ground state and spin waves (4 spins and 368 couplings per cell, supercells of some thousands of spins): 3.5 min on 2 vCPUs (AMD EPYC).", "Together these used 2.0 vCPU-hours."]}}